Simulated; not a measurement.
{"formula": "YMoGe", "space_group": "Pnma", "property": "optical response and colour of a metal", "method": {"name": "r²SCAN", "program": "dft", "known_error": "In our tests on 21 metals, its reflectance near 633 nm missed the measured one by 4 percentage points in the median, but by 19 to 28 in copper, TiN and AuAl₂, and in an earlier test by 38 in VN."}, "notes": ["The spectrum is that of independent particles, without local fields or spin–orbit coupling. The free electrons' damping isn't calculated, but taken as 0.1 eV. The transitions between bands are smeared by 0.1 eV, and their lifetimes, which would smooth peaks and dips, are left out.", "A reflectance is a flat surface's at normal incidence, and the colour is that of its mirror reflection in daylight. They and ε are means over polarisations. The film is free-standing and has that mean ε, and the sunlight is AM1.5G. The sphere is far smaller than the wavelength, and a value for a range is a mean over photon energy. The dip is the lowest clear local minimum from 390 to 750 nm, and its place is only rough.", "The lowest plasmon is taken as the first energy at which ε₁ rises through zero with an ε₂ under 2, or under 5 if that zero is sharp. The strongest peak of energy loss can lie far higher. Over 8 eV ε₁ often grazes zero, so the plasmon can be many eV wide, and another zero could have counted. Its energy hasn't been tested against measurement."], "values": {"unscreened_plasma_energy_of_free_electrons_eV": 2.94, "least_unscreened_plasma_energy_over_polarisations_eV": 2.37, "polarisation_of_plasmon_and_onset": "along b", "lowest_plasmon_eV": 16.97, "interband_onset_eV": null, "reflectance_percent": {"450 nm": 48, "550 nm": 50, "633 nm": 52, "650 nm": 52}, "permittivity_at_633_nm": {"ε1": 5.8, "ε2": 22}, "dip_in_reflectance": {"wavelength_nm": 420, "reflectance_percent": 44}, "interband_ε2": {"0.5 eV": 29, "0.75 eV": 25, "1 eV": 29, "1.25 eV": 24, "1.5 eV": 19, "2 eV": 21, "3 eV": 15, "5 eV": 8.8}, "colour_CIELAB": {"L*": 76, "a*": -1, "b*": 3, "C*": 3}, "sunlight_absorbed_by_an_opaque_piece_percent": 49, "daylight_through_a_10_nm_film_percent": 22, "width_of_hyperbolic_range_eV": 0.0, "absorption_of_a_small_sphere_in_water_um2_per_um3": {"400 to 700 nm": 13, "700 to 1350 nm": 4.7}, "mean_interband_ε2_from_800_to_2500_nm": 25}, "structure": {"cell": {"a": 7.255, "b": 3.827, "c": 8.56}, "sites": [["Y", "4c", 0.0501, 0.25, 0.1646], ["Mo", "4c", 0.1108, 0.25, 0.5455], ["Ge", "4c", 0.2541, 0.25, 0.8584]], "relaxed_in": "r²SCAN", "starting_structure": "a calculated one from the Alexandria database"}, "ground_state": {"method": "r²SCAN", "program": "dft", "energy_above_hull_meV_per_atom": 96, "magnetic_order": "none"}, "notes_on_the_results": {"notes": ["The free electrons' plasma energy is 2.94 eV (2.4 along a, 3.6 along b and 2.6 along c). The plasmon is given for light polarised along b, where the crystal conducts best. That polarisation's ε₁ first rises through zero at 0.59 eV, but with an ε₂ of 27 that is too damped to count as a plasmon. The lowest zero that is sharp, or has little loss, is the plasmon at 16.97 eV.", "For light polarised along b, the ε₂ of the transitions between bands is already over 1 at 0.3 eV, the lowest energy that is looked at, so no onset is given. A clear window, in which it stays under 1 just above the plasmon, is looked for only where the plasmon lies under 5 eV.", "At 633 nm, depending on the polarisation, it reflects 54% along a, 49% along b and 53% along c, a contrast of 6 points by the unrounded values.", "The absorption of a small sphere of it in water has no strong, clear peak between 0.5 and 5 eV, but rises to 54 μm² per μm³ by 5 eV. The sphere's plasmon needs ε₁ near −3.5 and a small ε₂.", "From 3.10 eV to 4.52 eV, ε₁ is negative for one polarisation and positive for another, and that is the widest of several such stretches. But to count as hyperbolic it has to be larger in size than ε₂ in both, and no such range is 0.05 eV wide. Within that stretch it comes nearest at 3.44 eV, where ε is −0.28 + 11i along a, −3.2 + 16i along b and 3.3 + 16i along c."]}, "run_times": {"this_property": ["r²SCAN single point with independent-particle optics (12 atoms, 270 k-points, 135-point k-mesh for the optics, 189 bands, k·p interpolation between the k-points): 3.2 min on 4 vCPUs (Intel Xeon)."]}}